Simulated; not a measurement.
{"formula": "K3Nb3O6(BO3)2", "space_group": "P31m", "property": "Raman spectrum", "method": {"name": "harmonic modes at Γ, from force constants, Born charges and Raman tensors by perturbation theory in r²SCAN, with Placzek's formula for a powder's areas at 532 nm and 300 K, off resonance", "program": "The DFT code, with our own scripts for the modes, their symmetries and their areas", "known_error": "In our tests on 40 insulators, half of 110 measured Raman lines were met within 1.4%, and nine in ten within 7%; the line of largest area was the one that is measured strongest in 8 of 10 crystals (whose spectra we took from memory), and no efficiency was set against a measured one."}, "notes": ["Strongest means of largest area. Widths aren't calculated, and a narrow line may stand taller.", "Only a few kinds of bond are examined in naming a mode's motion, so it may also stretch others.", "Stability away from Γ wasn't calculated.", "The remaining notes are on the crystal's structure and ground state.", "The gap in r²SCAN is typically 20 to 30% too narrow, by our tests."], "caution": "Some of these results are doubtful; see the notes after them.", "values": {"lines_allowed_by_symmetry": 30, "strongest_line_cm-1": 585, "strongest_line_percent_of_area": 22, "strongest_line_efficiency_1e-9_per_cm_per_sr": 660, "total_efficiency_1e-9_per_cm_per_sr": 3000, "lines": [{"frequency_cm-1": 83, "symmetry": "E", "area_percent_of_strongest": "<1", "kinetic_energy_and_motion": "Nb 61%, O 37%"}, {"frequency_cm-1": 102, "symmetry": "E", "area_percent_of_strongest": 3, "kinetic_energy_and_motion": "K 89%"}, {"frequency_cm-1": 115, "symmetry": "E", "area_percent_of_strongest": "<1", "kinetic_energy_and_motion": "K 96%"}, {"frequency_cm-1": 129, "symmetry": "A1", "area_percent_of_strongest": "<1", "kinetic_energy_and_motion": "K 87%"}, {"frequency_cm-1": 134, "symmetry": "A1", "area_percent_of_strongest": "<1", "kinetic_energy_and_motion": "K 91%"}, {"frequency_cm-1": 137, "symmetry": "E", "area_percent_of_strongest": 9, "kinetic_energy_and_motion": "K 74%, O 19%"}, {"frequency_cm-1": 160, "symmetry": "E", "area_percent_of_strongest": 9, "kinetic_energy_and_motion": "O 57%, Nb 36%"}, {"frequency_cm-1": 190, "symmetry": "E", "area_percent_of_strongest": "<1", "kinetic_energy_and_motion": "O 97%; turns BO₃ groups"}, {"frequency_cm-1": 198, "symmetry": "A1", "area_percent_of_strongest": 95, "kinetic_energy_and_motion": "O 61%, Nb 28%; shifts BO₃ groups"}, {"frequency_cm-1": 200, "symmetry": "E", "area_percent_of_strongest": 22, "kinetic_energy_and_motion": "O 65%, Nb 31%; turns BO₃ groups"}, {"frequency_cm-1": 215, "symmetry": "A1", "area_percent_of_strongest": 4, "kinetic_energy_and_motion": "O 89%; turns BO₃ groups"}, {"frequency_cm-1": 234, "symmetry": "A1", "area_percent_of_strongest": 29, "kinetic_energy_and_motion": "O 72%, Nb 26%"}, {"frequency_cm-1": 241, "symmetry": "E", "area_percent_of_strongest": 16, "kinetic_energy_and_motion": "O 55%, Nb 38%"}, {"frequency_cm-1": 255, "symmetry": "E", "area_percent_of_strongest": 3, "kinetic_energy_and_motion": "O 96%"}, {"frequency_cm-1": 285, "symmetry": "E", "area_percent_of_strongest": 6, "kinetic_energy_and_motion": "O 95%"}, {"frequency_cm-1": 297, "symmetry": "A1", "area_percent_of_strongest": 47, "kinetic_energy_and_motion": "O 91%"}, {"frequency_cm-1": 302, "symmetry": "E", "area_percent_of_strongest": 5, "kinetic_energy_and_motion": "O 95%"}, {"frequency_cm-1": 323, "symmetry": "E", "area_percent_of_strongest": 22, "kinetic_energy_and_motion": "O 68%, Nb 27%; shifts BO₃ groups"}, {"frequency_cm-1": 406, "symmetry": "A1", "area_percent_of_strongest": 3, "kinetic_energy_and_motion": "O 51%, Nb 48%"}, {"frequency_cm-1": 414, "symmetry": "E", "area_percent_of_strongest": "<1", "kinetic_energy_and_motion": "O 66%, Nb 28%"}, {"frequency_cm-1": 426, "symmetry": "A1", "area_percent_of_strongest": 3, "kinetic_energy_and_motion": "O 83%, Nb 17%"}, {"frequency_cm-1": 570, "symmetry": "E", "area_percent_of_strongest": 14, "kinetic_energy_and_motion": "O 96%; stretches Nb–O"}, {"frequency_cm-1": 585, "symmetry": "A1", "area_percent_of_strongest": 100, "kinetic_energy_and_motion": "O 94%; stretches Nb–O"}, {"frequency_cm-1": 625, "symmetry": "E", "area_percent_of_strongest": 19, "kinetic_energy_and_motion": "O 87%; bends BO₃ groups"}, {"frequency_cm-1": 636, "symmetry": "E", "area_percent_of_strongest": 1, "kinetic_energy_and_motion": "O 84%; bends BO₃ groups"}, {"frequency_cm-1": 696, "symmetry": "A1", "area_percent_of_strongest": 6, "kinetic_energy_and_motion": "B 80%, O 20%; bends BO₃ groups"}, {"frequency_cm-1": 765, "symmetry": "E", "area_percent_of_strongest": 3, "kinetic_energy_and_motion": "O 86%; stretches Nb–O"}, {"frequency_cm-1": 1072, "symmetry": "A1", "area_percent_of_strongest": 13, "kinetic_energy_and_motion": "O 99%; stretches B–O symmetrically"}, {"frequency_cm-1": 1228, "symmetry": "E", "area_percent_of_strongest": 15, "kinetic_energy_and_motion": "B 74%, O 25%; stretches B–O antisymmetrically"}, {"frequency_cm-1": 1325, "symmetry": "E", "area_percent_of_strongest": "<1", "kinetic_energy_and_motion": "B 65%, O 34%; stretches B–O antisymmetrically"}], "optical_modes_by_where_symmetry_allows_them": {"Raman and infrared": "11A1 + 19E", "neither Raman nor infrared": "8A2"}, "mean_electronic_permittivity": 4.08}, "structure": {"cell": {"a": 8.802, "c": 3.954}, "sites": [["K", "3c", 0.4039, 0, 0], ["Nb", "3c", 0.7538, 0, 0.4809], ["B", "2b", "1/3", "2/3", 0.5172], ["O", "3c", 0.1796, 0, 0.5126], ["O", "3c", 0.7379, 0, 0.0157], ["O", "6d", 0.1879, 0.6847, 0.5177]], "relaxed_in": "r²SCAN", "starting_structure": "a calculated one from the Materials Project"}, "ground_state": {"method": "r²SCAN", "program": "dft", "energy_above_hull_meV_per_atom": 0, "magnetic_order": "none"}, "notes_on_the_results": {"notes": ["The line at 198 cm⁻¹ is 95% as strong as the strongest, so a small error could make them change places.", "In the vibration at 585 cm⁻¹, with the largest move of an atom taken as 0.1 Å, the first-order changes of length include −0.11 to +0.11 Å for Nb–O (1.84 to 2.12 Å long, and changing most at 1.84) and −0.02 to +0.01 Å for K–O (2.76 to 3.20 Å long, and changing most at 2.76).", "For the three strongest lines, the sites with at least 15% of the kinetic energy are: O2 (87%) in the A1 line at 585 cm⁻¹; O3 (55%) and Nb (28%) in the A1 line at 198 cm⁻¹; O1 (79%) in the A1 line at 297 cm⁻¹. An element's sites are numbered in the structure's order.", "With a least direct gap of only 2.94 eV in r²SCAN, the Raman strengths are rough, and in our test a gap of 1.2 eV gave ZnO the wrong strongest line. They grow fast as a gap narrows, so any error in the gap shows in them, and a laser of 2.33 eV that is near the real gap, or above it, gives other strengths, by resonance.", "Polar modes are given at their transverse frequencies, with only the Raman area that is scattered within about 15 cm⁻¹ of those. Their longitudinal and oblique waves scatter at other frequencies, up to 1408 cm⁻¹, and are left out of the lines, the total and the shares."]}, "run_times": {"this_property": ["r²SCAN DFPT Γ-point phonons, permittivity and Born charges with their ground state (20 atoms, 63 k-points, further k-points of its own for the field's response): 1.9 min on 16 vCPUs (Intel Xeon).", "r²SCAN DFPT Raman tensors and χ⁽²⁾ with their ground state (20 atoms, 54 k-points, further k-points of its own for the field's response): 65 s on 16 vCPUs (AMD EPYC).", "Together these used 49 vCPU-minutes."]}}